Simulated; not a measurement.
{"series": "Scattering at one chosen face of each conductor, with one adsorbed S in the cell", "what_changes": "the conductor, and with it the face", "about": "These values are gathered from the members' own records, and the series may have further members that aren't given here. A pair of members is compared in the methods that have both. The methods disagree on it if two put it in opposite orders, each by more than any stated margin, and it's otherwise too close to tell if one is within that margin. Signs are counted likewise. A percentage is null where the mean size is within the margin. Agreement between methods doesn't show that they're right.", "quantities": [{"quantity": "the defect's cross-section, in Å²", "methods_and_checks": ["Plane-wave PAW DFT in the DFT code gave the probabilities with which the face reflects each Bloch state at the Fermi level of a half-infinite crystal into each other one. Boltzmann's equation then gave what that costs a current along the face, with the crystal's own band velocities and one mean free path for all states. Nothing is fitted. Structures were relaxed in r²SCAN (with rVV10 under a sheet), in cells about 1 nm wide, but for steps and ordered layers. A learned potential first relaxed any defects and roughness, and annealed or melted any cover that was laid at random, which may have ordered. All methods share those structures. Faces and their endings were chosen by their geometry, and not by their energies. drift_lost is 0 for a face that keeps every electron's velocity along it, and 1 for a diffuse one, and it passes 1 where electrons are turned back. One minus it is the specularity that gives a thick film the same resistivity under Fuchs' boundary condition on this crystal's own Fermi surface. That isn't the one that the free-electron formula would fit, nor the share that keeps its wavevector. The added resistivity times the thickness is for one such face on a film that is much thicker than the mean free path, and doesn't depend on that path. Both are means over the current's directions in the face, unless one is named. A point defect's cross-section is the rise in drift_lost over the flat bare face's, times the area for each defect. The atoms are frozen. Left out are roughness on scales beyond the cell, any conduction by surface states or by a covering layer itself, collisions while an electron lingers at the face, and a thin film's own quantised bands. This method missed its lab check. The main method differed from 14 measured rises in resistivity of thin single-crystal films, of 6 elemental metals, by a factor of 1.8 on average (all too low), with a guessed roughness or cover and the other face diffuse. In the one magnet it was over fourfold too low. It differed from 12 measured effects of covering or roughening a face by a factor of 2.0 on average, and on differences between one metal's covers did hardly better than predicting none. Nearly all of those measurements are from one laboratory. No compound has a firm check. Earlier calculations of scattering at faces missed too. For adsorbates in eight small cells, a cutoff of 570 eV, a thicker slab and a denser self-consistent mesh each moved drift_lost by at most 1.5%, four times the summed k-points by at most 3% (but one bare face's by 7%), and a deeper and finer relaxation by at most 6%. Cells 1.5 times as wide moved it by at most 3% for four rough faces and by +13% for an oxidised one, and raised four lone adsorbates' cross-sections by 0 to 23%. A smearing of 0.2 eV can itself change a face's reflections. Quantum wave packets, in tight-binding models fitted to DFT, were run on wide unrelaxed films 4 to 10 nm thick, with a lifetime of 15 fs. Their rise over the bulk's resistivity was the following multiple of this model's for the same finite film: 1.07 to 1.4 for rough Cu(111) and Cu(100), 1.4 to 1.6 for rough Rh(111), 1.6 to 2.4 for rough Mo(100), 0.8 to 0.9 for flat Cu(111), 1.2 to 1.3 for flat Rh(111), and 1.6 to 1.9 for flat Mo(100). On flat Cu(100) they gave a rise of 2 to 4%, where this model gives under 0.5%."], "members": [{"member": "Cu(111)", "note": "It has one in each 89 Å².", "r²SCAN": 21.5, "LAK": 21.1}, {"member": "Al(111)", "note": "It has one in each 111 Å².", "r²SCAN": 16.4, "PBEsol": 13.9, "LAK": 17.6}, {"member": "Co(0001)"}, {"member": "CoAl(110)"}, {"member": "CoSi2(111), ending in Si that lies 0.77 Å above the next layer, of Co", "note": "It has one in each 147 Å².", "r²SCAN": 37.8, "PBEsol": 36.4, "LAK": 37.7}, {"member": "CuAl2(110), ending in Al that lies 1.35 Å above the next layer, of Al (cut 1)", "note": "It has one in each 163 Å².", "r²SCAN": 19.9, "PBEsol": 19.0, "LAK": 19.5}, {"member": "Ir(111)", "note": "It has one in each 102 Å².", "r²SCAN": 21.6, "PBEsol": 19.7, "LAK": 23.6, "PBEsol+SOC": 18.9}, {"member": "IrAl(110)", "note": "It has one in each 101 Å². Its own record has a doubt."}, {"member": "Mo(110)", "note": "It has one in each 112 Å².", "r²SCAN": 20.1, "PBEsol": 19.3, "LAK": 20.5}, {"member": "NiAl(110)", "note": "It has one in each 93 Å².", "r²SCAN": 30.8, "PBEsol": 31.4, "LAK": 29.0}, {"member": "NiSi(010)", "note": "It has one in each 114 Å².", "r²SCAN": 29.5, "PBEsol": 28.4, "LAK": 28.9}, {"member": "NiSi2(111), ending in Si that lies 0.78 Å above the next layer, of Ni", "note": "It has one in each 151 Å².", "r²SCAN": 3.5, "PBEsol": 3.7, "LAK": 2.9}, {"member": "Rh(111)", "note": "It has one in each 100 Å².", "r²SCAN": 15.7, "PBEsol": 15.8, "LAK": 15.6}, {"member": "RhAl(110)", "note": "It has one in each 100 Å². Its own record has a doubt."}, {"member": "Ru(0001)", "note": "It has one in each 101 Å².", "r²SCAN": 34.6, "PBEsol": 34.2, "LAK": 34.8}, {"member": "RuAl(110)", "note": "It has one in each 101 Å².", "r²SCAN": 19.2, "PBEsol": 19.4, "LAK": 19.3}, {"member": "TiSi2(001)", "note": "It has one in each 157 Å². In this cell the flat bare face is reconstructed, with its outermost atoms 0.16 Å rms off the crystal's period. It may differ in another cell or when warm.", "r²SCAN": 44.7, "PBEsol": 45.2, "LAK": 44.3}, {"member": "W(110)", "note": "It has one in each 114 Å².", "r²SCAN": 16.3, "PBEsol": 15.3, "LAK": 16.3, "PBEsol+SOC": 17.4}]}, {"quantity": "the rise in resistivity times thickness for one defect on each nm², in µΩ cm nm", "methods_and_checks": ["Plane-wave PAW DFT in the DFT code gave the probabilities with which the face reflects each Bloch state at the Fermi level of a half-infinite crystal into each other one. Boltzmann's equation then gave what that costs a current along the face, with the crystal's own band velocities and one mean free path for all states. Nothing is fitted. Structures were relaxed in r²SCAN (with rVV10 under a sheet), in cells about 1 nm wide, but for steps and ordered layers. A learned potential first relaxed any defects and roughness, and annealed or melted any cover that was laid at random, which may have ordered. All methods share those structures. Faces and their endings were chosen by their geometry, and not by their energies. drift_lost is 0 for a face that keeps every electron's velocity along it, and 1 for a diffuse one, and it passes 1 where electrons are turned back. One minus it is the specularity that gives a thick film the same resistivity under Fuchs' boundary condition on this crystal's own Fermi surface. That isn't the one that the free-electron formula would fit, nor the share that keeps its wavevector. The added resistivity times the thickness is for one such face on a film that is much thicker than the mean free path, and doesn't depend on that path. Both are means over the current's directions in the face, unless one is named. A point defect's cross-section is the rise in drift_lost over the flat bare face's, times the area for each defect. The atoms are frozen. Left out are roughness on scales beyond the cell, any conduction by surface states or by a covering layer itself, collisions while an electron lingers at the face, and a thin film's own quantised bands. This method missed its lab check. The main method differed from 14 measured rises in resistivity of thin single-crystal films, of 6 elemental metals, by a factor of 1.8 on average (all too low), with a guessed roughness or cover and the other face diffuse. In the one magnet it was over fourfold too low. It differed from 12 measured effects of covering or roughening a face by a factor of 2.0 on average, and on differences between one metal's covers did hardly better than predicting none. Nearly all of those measurements are from one laboratory. No compound has a firm check. Earlier calculations of scattering at faces missed too. For adsorbates in eight small cells, a cutoff of 570 eV, a thicker slab and a denser self-consistent mesh each moved drift_lost by at most 1.5%, four times the summed k-points by at most 3% (but one bare face's by 7%), and a deeper and finer relaxation by at most 6%. Cells 1.5 times as wide moved it by at most 3% for four rough faces and by +13% for an oxidised one, and raised four lone adsorbates' cross-sections by 0 to 23%. A smearing of 0.2 eV can itself change a face's reflections. Quantum wave packets, in tight-binding models fitted to DFT, were run on wide unrelaxed films 4 to 10 nm thick, with a lifetime of 15 fs. Their rise over the bulk's resistivity was the following multiple of this model's for the same finite film: 1.07 to 1.4 for rough Cu(111) and Cu(100), 1.4 to 1.6 for rough Rh(111), 1.6 to 2.4 for rough Mo(100), 0.8 to 0.9 for flat Cu(111), 1.2 to 1.3 for flat Rh(111), and 1.6 to 1.9 for flat Mo(100). On flat Cu(100) they gave a rise of 2 to 4%, where this model gives under 0.5%."], "members": [{"member": "Cu(111)", "note": "It has one in each 89 Å².", "r²SCAN": 2.51, "PBEsol": 2.52, "LAK": 2.48}, {"member": "Al(111)", "note": "It has one in each 111 Å².", "r²SCAN": 1.55, "PBEsol": 1.24, "LAK": 1.7}, {"member": "Co(0001)"}, {"member": "CoAl(110)"}, {"member": "CoSi2(111), ending in Si that lies 0.77 Å above the next layer, of Co", "note": "It has one in each 147 Å².", "r²SCAN": 7.14, "PBEsol": 6.77, "LAK": 7.18}, {"member": "CuAl2(110), ending in Al that lies 1.35 Å above the next layer, of Al (cut 1)", "note": "It has one in each 163 Å².", "r²SCAN": 2.61, "PBEsol": 2.38, "LAK": 2.61}, {"member": "Ir(111)", "note": "It has one in each 102 Å².", "r²SCAN": 1.27, "PBEsol": 1.16, "LAK": 1.4, "PBEsol+SOC": 1.18}, {"member": "IrAl(110)", "note": "It has one in each 101 Å². Its own record has a doubt."}, {"member": "Mo(110)", "note": "It has one in each 112 Å².", "r²SCAN": 2.12, "PBEsol": 1.98, "LAK": 2.24}, {"member": "NiAl(110)", "note": "It has one in each 93 Å².", "r²SCAN": 4.27, "PBEsol": 4.32, "LAK": 4.04}, {"member": "NiSi(010)", "note": "It has one in each 114 Å².", "r²SCAN": 6.4, "PBEsol": 6.17, "LAK": 6.28}, {"member": "NiSi2(111), ending in Si that lies 0.78 Å above the next layer, of Ni", "note": "It has one in each 151 Å².", "r²SCAN": 1.05, "PBEsol": 1.06, "LAK": 0.9}, {"member": "Rh(111)", "note": "It has one in each 100 Å².", "r²SCAN": 0.81, "PBEsol": 0.83, "LAK": 0.81}, {"member": "RhAl(110)", "note": "It has one in each 100 Å². Its own record has a doubt."}, {"member": "Ru(0001)", "note": "It has one in each 101 Å².", "r²SCAN": 2.47, "PBEsol": 2.46, "LAK": 2.5}, {"member": "RuAl(110)", "note": "It has one in each 101 Å².", "r²SCAN": 2.1, "PBEsol": 2.11, "LAK": 2.11}, {"member": "TiSi2(001)", "note": "It has one in each 157 Å². In this cell the flat bare face is reconstructed, with its outermost atoms 0.16 Å rms off the crystal's period. It may differ in another cell or when warm.", "r²SCAN": 7.34, "PBEsol": 7.46, "LAK": 7.25}, {"member": "W(110)", "note": "It has one in each 114 Å².", "r²SCAN": 2.37, "PBEsol": 2.06, "LAK": 2.67, "PBEsol+SOC": 2.74}]}]}